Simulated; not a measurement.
{"formula": "CuCr2(P2O7)2", "space_group": "P2_1/c", "property": "band gap and magnetic moments under pressure", "method": {"name": "r²SCAN+U (U = 1 eV on Cr), from cells of slightly less and more volume with the shape and atoms relaxed, at 0 K", "program": "dft", "known_error": "In our tests of r²SCAN on nine mostly stiff crystals without moments, the gap's dE/d ln V was on average 1.0 eV from the measured one and its dE/dP 7 meV per GPa, though a soft crystal's error per GPa can be many times that, and those tests say nothing of a magnet's slopes."}, "notes": ["The remaining notes are on the crystal's structure and ground state.", "r²SCAN+U can choose the wrong magnetic order, or give one to a crystal that really has none."], "caution": "The crystal's structure or ground state is in some doubt; see the notes after the results.", "values": {"gap_slope_with_pressure_meV_per_GPa": 37.3, "gap_slope_with_log_volume_eV": -2.52, "least_direct_gap_slope_with_log_volume_eV": -2.55, "log_moment_slope_with_log_volume": 0.01, "hydrostatic_bulk_modulus_GPa": 67.7}, "structure": {"cell": {"a": 6.564, "b": 5.139, "c": 16.539, "beta": 111.19}, "sites": [["Cu", "2a", 0, 0, 0], ["Cr", "4e", 0.2111, 0.2449, 0.8841], ["P", "4e", 0.1144, 0.2531, 0.6698], ["P", "4e", 0.4564, 0.2235, 0.5966], ["O", "4e", 0.0225, 0.539, 0.8859], ["O", "4e", 0.0448, 0.5184, 0.621], ["O", "4e", 0.1226, 0.2215, 0.2603], ["O", "4e", 0.2613, 0.1996, 0.0127], ["O", "4e", 0.3591, 0.222, 0.6726], ["O", "4e", 0.3646, 0.5794, 0.3798], ["O", "4e", 0.4756, 0.0526, 0.4108]], "relaxed_in": "r²SCAN+U (U = 1 eV on Cr)", "starting_structure": "a guess, made by putting other elements into another crystal's structure, and relaxing or resizing it with learned potentials"}, "ground_state": {"method": "r²SCAN+U", "program": "dft", "energy_above_hull_meV_per_atom": 0, "band_gap_eV": 1.59, "magnetic_order": "antiferromagnetic"}, "notes_on_the_results": {"notes": ["With 2% less and more volume (steps of 0.02 in ln V), and the shape and atoms relaxed, in the same magnetic order, the pressure changes by +1.38 and −1.33 GPa, which is a bulk modulus of 67.7 GPa. Each 1% of volume changes a by 0.26%, b by 0.40% and c by 0.25%, and the angles too.", "The r²SCAN+U gap changes by +50 meV when squeezed and by −51 meV when stretched, so dE/d ln V is −2.52 eV and dE/dP is 37.3 meV per GPa.", "The least direct gap changes by +51 meV when squeezed and by −51 meV when stretched, so its dE/d ln V is −2.55 eV and its dE/dP is 37.6 meV per GPa.", "The integral of the spin density's size, which is 0.34 μB per atom, changes by −0.02% when squeezed and by +0.02% when stretched, so d ln m/d ln V is 0.01.", "The remaining notes are on the crystal's structure and ground state.", "The crystal has moments on Cu, which has no U, and in our tests on such compounds the gap in r²SCAN+U was typically a third of HSE06's."]}, "run_times": {"this_property": ["r²SCAN+U relaxation in a fixed cell, 7 runs (84 atoms, 48 k-points, spin-polarised): from 1.9 min (3 steps) to 18 min (6 steps) on 16 vCPUs, summing to 51 min.", "r²SCAN+U single point with band energies, 3 runs (84 atoms, 48 k-points, bands at 33 k-points, spin-polarised): 1.8 to 4.1 min each on 16 vCPUs (Intel Xeon), summing to 8.8 min.", "Together these used 16 vCPU-hours."]}}